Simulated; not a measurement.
{"subject": "Diffusion of one Ru adatom at an A step (with a square microfacet) of Mg(0001)", "series": ["Adatoms at an A step (with a square microfacet) of Mg(0001), in which the adatom changes", "Ru adatoms at an A step (with a square microfacet) of metals' close-packed faces, in which the substrate's metal changes"], "substrate": "The cell has Mg₁₀₈ and one adatom, in 9.53 × 22.60 Å at 90°, and is 26.3 Å high. It was cut from the hcp crystal (a = 3.177 Å in r²SCAN+rVV10, and r²SCAN+rVV10's c/a of 1.618), with close-packed rows along x, and its lowest 54 atoms are held. The slab is the vicinal (1 0 -1 8) face, whose straight steps have no kinks and lie only four or five rows apart. The clean slab was relaxed in each semilocal method, also from one random shake, which found nothing lower by over 0.02 eV. No other reconstruction was tried, whatever the real face does.", "method": {"r²SCAN+rVV10": "Plane-wave PAW in the DFT code, with a cutoff of 450 eV (the middle of a smooth one), 4 × 2 k-points shifted off Γ, Gaussian smearing of 0.15 eV extrapolated to zero, and a dipole correction. Spin is collinear, with a free moment. Each site and saddle is converged to 0.03 eV/Å on DFT's own forces, and each saddle's DFT curvature along its path is negative or nearly zero, unless a doubt says otherwise. Forces had an SCF tolerance of 1e-6 eV an atom, which is looser than the default. Each energy had the default, and the program's search for lower electronic states.", "PBEsol": "Converged in the same way at its own lattice constant (-0.0%), with a cutoff of 420 eV. r²SCAN+rVV10's points didn't give its barriers, so it had a search of its own, from those paths.", "RPBE": "Converged in the same way at its own lattice constant (+1.7%), with a cutoff of 420 eV. Its points began at r²SCAN+rVV10's, and it had no search of its own for other sites or paths.", "search": "The learned potential PET-MAD-S v1.6.0 and then PET-OMat-S v1.0.0, corrected to this case's 54 r²SCAN+rVV10 points, proposed the structures. From 22 unlike places it found 5 sites and traced 8 paths between sites, and 1 exchange with one surface atom, of which DFT followed the lowest if it came within about 0.6 eV of the hops. Every energy here is DFT's, but which sites a saddle joins, and the stability of each point in other directions, rest on that corrected potential.", "left_out": "The energies have no zero-point or thermal part, and no spin–orbit coupling. The cell is neutral, and the surface has no defects but those named."}, "known_errors": ["Against 5 measured barriers along steps, r²SCAN+rVV10's median error is 35% (0.27 eV), and against 10 measured Ehrlich–Schwoebel barriers it is 0.15 eV (120% of their mean size), with 0.68 eV the worst. PBEsol's are 39% and 136%, and RPBE's 30% and 98%. Always guessing the median measured value would err by 18% and 0.05 eV (44%), so both miss our marks. It was noticed afterwards that one measured descent probably counts from a trap at the step's brink. Counted so, r²SCAN+rVV10's median error falls to 0.10 eV (85%), which still misses. Real steps have kinks, at which descent can be easier. On flat faces, mostly of metals, r²SCAN+rVV10's barriers have a median error of 26% against 87 measurements, which misses our mark of 20%.", "Against 26 measured adsorption energies of metal atoms, nearly all on metals, r²SCAN+rVV10's median error is 26% (0.53 eV; always guessing the measured median gives 15%), and it binds too strongly in 21. That misses our mark of 10%.", "A harder search from other starts, begun on another potential, was made for 7 random cases of this sort (1 slower one had not ended, and may do worse). It changed none of 27 barriers by over 0.03 eV, and 1 more had a value in only one of the searches. Rearranged structures are only met by chance, and it met one over 0.1 eV below the usual search's lowest in none of those cases.", "In 4 random cases at steps, one more layer with a finer k-mesh and more vacuum changed barriers by a mean of 0.02 eV (4% of their mean size) and at most 0.05 eV, and adsorption energies by a mean of 0.01 eV (1% or less of their mean size) and at most 0.01 eV. It changed one case's Ehrlich–Schwoebel barriers by more, from +0.09 to -0.06 eV by a hop, and from -0.07 to -0.16 by exchange. Wider terraces weren't tried. "], "meanings": "An adsorption energy is from the clean slab and the free atom, and is negative where the atom binds. The terrace's hop runs along the step, between the first and second rows behind the edge's own. A barrier for descending counts from the lowest site at the brink, or from the terrace's if the brink has none. An Ehrlich–Schwoebel barrier is the descent's saddle less that of the terrace's hop. In an exchange the adatom takes the place of an atom of the edge, and pushes it out to the step's foot. Exchange on the terrace and along the foot isn't covered, though on some (100) faces it is the terrace's easier move.", "doubts": ["Some of these results are doubtful; see the notes after them."], "energies_eV": {"barrier for hopping along the step's foot": {"r²SCAN+rVV10": 0.811, "PBEsol": 0.818, "RPBE": 0.759}, "barrier for descending by exchange": {"r²SCAN+rVV10": 0.076, "RPBE": 0.093}, "energy at the step's foot, from the terrace": {"r²SCAN+rVV10": -1.25, "PBEsol": -1.486, "RPBE": -1.24}, "adsorption energy at the step's foot": {"r²SCAN+rVV10": -4.512, "PBEsol": -5.629, "RPBE": -4.295}, "adsorption energy in the rearranged structure": {"r²SCAN+rVV10": -5.918}}, "not_found": ["The barrier for hopping on the terrace isn't given in r²SCAN+rVV10 and RPBE, as r²SCAN+rVV10's lowest route has its top at the brink, between the edge's row and the first one behind it. That route's top lies 0.08 and 0.09 eV above the site.", "The barrier for hopping on the terrace isn't given in PBEsol, as PBEsol's lowest route runs below the site from which it starts, by 0.10 eV on the corrected potential, so the atom may be trapped on the way. That route's top lies 0.07 eV above the site.", "Nor is any Ehrlich–Schwoebel barrier given in r²SCAN+rVV10, PBEsol and RPBE, as those count from the terrace's saddle.", "r²SCAN+rVV10 has no barrier for descending by a hop, as it didn't converge on a saddle at the top of the path.", "PBEsol has no barrier for descending by a hop, as the paths that were tried lead down into a rearranged structure."], "agreement_between_methods": ["The barrier for hopping along the step's foot spans 0.059 eV among these 3 methods, or 7% of their mean size.", "The adsorption energy at the step's foot spans 1.334 eV among these 3 methods, or 28% of their mean size.", "They agree on the sign of each energy that more than one of them gives."], "sites_and_saddles_in_r²SCAN+rVV10": {"terrace site": {"nearest_neighbours_A": "2 Mg at 2.53, 1 Mg at 2.74, 1 Mg at 2.82", "distance_beyond_the_edge's_row_A": -2.7, "height_over_the_edge's_row_A": 1.68, "most_displaced_atom_of_the_slab": "Mg, by 0.44 Å", "adatom's_Hirshfeld_moment_muB": 1.79, "cell's_moment_muB": 1.84, "change_in_the_work_function_eV": 0.0, "atoms_around_the_adatom_A": "Ru 0.00 0.00 0.00; Mg 1.79 0.39 -1.74; Mg -1.79 0.39 -1.74; Mg 0.00 2.59 -0.90; Mg 0.00 -2.10 -1.88; Mg 0.00 0.24 -4.29"}, "saddle on the terrace, whose barrier isn't given": {"energy_over_the_terrace_site_eV": 0.076, "nearest_neighbours_A": "1 Mg at 2.49, 1 Mg at 2.61, 1 Mg at 2.62", "distance_beyond_the_edge's_row_A": -2.14, "height_over_the_edge's_row_A": 1.63, "most_displaced_atom_of_the_slab": "Mg, by 0.49 Å", "adatom's_Hirshfeld_moment_muB": 1.83, "cell's_moment_muB": 1.85, "change_in_the_work_function_eV": -0.01, "adatom's_rough_share_of_the_motion_along_the_path": 0.52, "atoms_around_the_adatom_A": "Ru 0.00 0.00 0.00; Mg -1.37 -0.21 -2.06; Mg 2.04 -0.14 -1.63; Mg 0.44 2.34 -1.09; Mg 0.34 -2.66 -1.90; Mg -2.64 2.20 -0.90"}, "site at the step's foot": {"energy_over_the_terrace_site_eV": -1.25, "nearest_neighbours_A": "2 Mg at 2.51, 2 Mg at 2.59, 1 Mg at 2.89, 1 Mg at 2.94", "distance_beyond_the_edge's_row_A": 1.98, "height_over_the_edge's_row_A": -0.8, "most_displaced_atom_of_the_slab": "Mg, by 0.39 Å", "adatom's_Hirshfeld_moment_muB": 0.97, "cell's_moment_muB": 1.15, "change_in_the_work_function_eV": 0.04, "atoms_around_the_adatom_A": "Ru 0.00 0.00 0.00; Mg 1.75 0.46 -1.74; Mg -1.75 0.46 -1.74; Mg 1.66 -1.94 0.44; Mg -1.66 -1.94 0.44; Mg 0.00 -1.98 -2.10; Mg 0.00 2.83 -0.78"}, "saddle along the step's foot": {"energy_over_the_terrace_site_eV": -0.439, "nearest_neighbours_A": "1 Mg at 2.45, 2 Mg at 2.69, 1 Mg at 2.70", "distance_beyond_the_edge's_row_A": 3.15, "height_over_the_edge's_row_A": -0.92, "most_displaced_atom_of_the_slab": "Mg, by 0.61 Å", "adatom's_Hirshfeld_moment_muB": 1.36, "cell's_moment_muB": 1.41, "change_in_the_work_function_eV": 0.05, "adatom's_rough_share_of_the_motion_along_the_path": 0.59, "atoms_around_the_adatom_A": "Ru 0.00 0.00 0.00; Mg 0.00 -0.80 -2.31; Mg 1.52 1.96 -1.05; Mg -1.52 1.96 -1.05; Mg 0.00 -2.70 0.12; Mg -2.86 -0.70 -1.30; Mg 2.86 -0.70 -1.30"}, "rearranged structure": {"energy_over_the_terrace_site_eV": -2.655, "nearest_neighbours_A": "1 Mg at 2.42, 4 Mg at 2.65, 1 Mg at 2.71, 1 Mg at 2.72, 1 Mg at 2.73", "distance_beyond_the_edge's_row_A": -0.69, "height_over_the_edge's_row_A": -0.59, "most_displaced_atom_of_the_slab": "Mg, by 1.74 Å, with its neighbours 1 Ru at 2.42 Å", "adatom's_Hirshfeld_moment_muB": 0.0, "change_in_the_work_function_eV": -0.29, "atoms_around_the_adatom_A": "Ru 0.00 0.00 0.00; Mg 0.00 0.11 2.42; Mg -1.57 -2.11 0.29; Mg 1.56 -2.11 0.30; Mg -1.57 0.46 -2.08; Mg 1.58 0.46 -2.08; Mg -2.55 0.68 0.61; Mg 2.56 0.67 0.61; Mg 0.00 2.68 -0.54; Mg 0.00 -2.15 -2.35"}}, "clean_surface": {"work_function_eV": {"r²SCAN+rVV10": 3.79, "PBEsol": 3.72, "RPBE": 3.6}}, "free_atom": {"moment_muB": {"r²SCAN+rVV10": 4.0, "PBEsol": 4.0, "RPBE": 4.0}}, "notes_on_the_results": {"doubts": ["The search met a structure in which the atom has gone beneath the surface, or displaced or reacted with its atoms, and which is 1.41 eV lower in r²SCAN+rVV10 and 1.44 eV lower in PBEsol. So any barriers are those of a metastable adatom. In r²SCAN+rVV10 that structure is the exchange's end.", "In r²SCAN+rVV10 and PBEsol a path between sites leads down into a rearranged structure, on the corrected potential. It wasn't counted as a hop, so the atom may well sink or react before it hops, and no rates are given."]}, "run_times": ["r²SCAN+rVV10 relaxation of a bulk metal in the DFT code (2 atoms): 15 s on 8 vCPUs (AMD EPYC).", "r²SCAN+rVV10 relaxation of a clean slab (108 atoms): 662 s on 16 vCPUs (Intel Xeon 6975P-C).", "search for sites and paths on the learned potential PET-MAD-S v1.6.0 (109 atoms): 500 s on 8 vCPUs (Intel Xeon).", "r²SCAN+rVV10 single points that steer the search in the DFT code, 14 runs (109 atoms): 13 to 31 s each on one H100.", "search for sites and paths on the learned potential PET-OMat-S v1.0.0, corrected to the DFT points so far, 12 runs (109 atoms): 286 to 1,108 s each on 8 vCPUs (AMD EPYC, Intel Xeon).", "r²SCAN+rVV10 points that settle a minimum, and its search for lower states, in the DFT code, 5 runs (109 atoms): 38 to 64 s each on one H100.", "r²SCAN+rVV10 points that settle a saddle, and its search for lower states, in the DFT code, 6 runs (109 atoms): 41 to 68 s each on one H100.", "r²SCAN+rVV10 single point of a clean slab, with the search for lower states, in the DFT code (108 atoms): 617 s on 16 vCPUs (AMD EPYC).", "r²SCAN+rVV10 states of a free atom in the DFT code (1 atoms): 40 s on 8 vCPUs (AMD EPYC).", "r²SCAN+rVV10 single points for the adatom's vibrations in the DFT code, 4 runs (109 atoms): 48 to 71 s each on one H100.", "PBEsol relaxation of a bulk metal in the DFT code (2 atoms): 7 s on 8 vCPUs (AMD EPYC).", "PBEsol relaxation of a clean slab, 2 runs (108 atoms): 31 to 399 s each on 16 vCPUs (AMD EPYC, AMD EPYC 9755).", "PBEsol single point of a clean slab, with the search for lower states, in the DFT code (108 atoms): 446 s on 16 vCPUs (Intel Xeon 6975P-C).", "PBEsol states of a free atom in the DFT code (1 atoms): 14 s on 8 vCPUs (AMD EPYC).", "PBEsol points that settle a minimum, and its search for lower states, in the DFT code, 4 runs (109 atoms): 34 to 64 s each on one H100.", "PBEsol points that settle a saddle, and its search for lower states, in the DFT code, 6 runs (109 atoms): 36 to 66 s each on one H100.", "PBEsol single points that steer the search in the DFT code, 8 runs (109 atoms): 15 to 25 s each on one H100.", "RPBE relaxation of a bulk metal in the DFT code (2 atoms): 7 s on 8 vCPUs (AMD EPYC).", "RPBE relaxation of a clean slab, 2 runs (108 atoms): 67 to 487 s each on 16 vCPUs (Intel Xeon).", "RPBE single point of a clean slab, with the search for lower states, in the DFT code (108 atoms): 505 s on 16 vCPUs (AMD EPYC 9755).", "RPBE states of a free atom in the DFT code (1 atoms): 16 s on 8 vCPUs (AMD EPYC).", "RPBE points that settle a minimum, and its search for lower states, in the DFT code, 2 runs (109 atoms): 33 to 34 s each on one H100.", "RPBE points that settle a saddle, and its search for lower states, in the DFT code, 2 runs (109 atoms): 43 to 69 s each on one H100."]}